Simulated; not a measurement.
{"material": "A free film of monoclinic (P2₁/c) HfO2 with (100) faces, 8 layers of cations thick, at its crystal's own lattice, bare", "series": ["A free film of HfO2 with faces that come from the fluorite cube's {100}, 8 layers of cations thick, at its crystal's own lattice, bare. What changes is the phase and its face.", "A free film of monoclinic (P2₁/c) HfO2 with (100) faces, at its crystal's own lattice, bare. What changes is the thickness.", "A free film of a compound in the phase monoclinic (P2₁/c) with (100) faces, 8 layers of cations thick, at its crystal's own lattice, bare. What changes is the compound."], "method": "Plane-wave PAW DFT in VASP 6.6.1, with static nuclei and a 600 eV cutoff, on a neutral periodic film of Hf16O32 with 14 Å of vacuum and a dipole correction. It was cut from the crystal's r²SCAN+rVV10 structure (indexed on a cell of 5.087, 5.183 and 5.249 Å at 90.0°, 99.3° and 90.0°), with a face of 5.183 × 5.249 Å at 90.0°. Energies are on a 2×2 k-mesh that is shifted off Γ. Levels are on a 2×2 one with Γ, which can miss a band's edge, and so are HSE06's energies, as differences from r²SCAN+rVV10's. One-shot HSE06 is HSE06's energy and levels on r²SCAN+rVV10's orbitals, without self-consistency. There is no vibrational energy, substrate or electrode. The learned potential PET-MAD, with an electrostatic term of ours, relaxed 370 arrangements of a face on 2 cuts of the crystal, with the inside held, and then 33 whole films. It also relaxed 4 starts made from the forms that like films take at another thickness or strain, in a smaller cell or in a like compound. With steps from PET-MAD, r²SCAN+rVV10 relaxed 3 structures, and this is the lowest that keeps the phase. The others ended +0.12 and +0.25 eV from it. No larger cell was searched, and no other phase unless this film or a like one fell into it. Every atom was free, with no symmetry. The other functionals' values are single points on that structure and on its crystal's. By our own marks, a film keeps its phase if at most a twentieth of its middle layers' bonds break, as few are new, and as vectors they lie within 0.42 Å of the crystal's on average. A bond that moves by over 1.2 Å counts as broken.", "known_errors": ["r²SCAN+rVV10's bare surface energies, as means over Wulff shapes, against 17 measured on oxides, nearly all by calorimetry on powders: 28% off on average (our mark is 25%), and 7 are too large in size; the changes between them are 79% off (mark 50%), and 37 of 49 go the right way. This missed our marks. The measurements disagree too: monoclinic ZrO2 has 3.45 J/m² by its heat of solution (Radha et al., 2009), and 1.93 by that of adsorbing water (Drazin and Castro, 2015).", "r²SCAN+rVV10's shifts of the outer atoms, against 18 from diffraction on TiO2, Al2O3, MgO and ZnO: 64% off on average (our mark is 40%), and 12 are too large in size; 16 of 18 have the right sign. This missed our marks.", "The crystals' ionisation energies in HSE06, one-shot or self-consistent, against 9 from photoemission on oxides and GaN: 7% off on average (our mark is 10%), and 3 are too large in size; the changes between them are 71% off (mark 50%), and 24 of 27 go the right way. This missed our marks.", "A search with twice the effort, from another seed, found a lower form, by over 0.02 J/m², in 0 of 40 bare films that keep their phase. The largest gain was 0.00 J/m², or 0% of their mean surface energy.", "The records give the forms so found, but a film with no such start may have missed as much.", "In PBEsol, Quantum ESPRESSO's energies for each area differ from VASP's by 1.1% on average, in 82 of our bare films.", "On average over the 348 of our bare HfO2 films that had both, one-shot HSE06 differs from self-consistent HSE06 by 0.3% in the energy for each area, +0.05 eV (+0.6%) in the ionisation energy and +0.13 eV (+2.5%) in the gap.", "Another code, our DFT code, with its own PAW files, puts the polar, antipolar and tetragonal crystals' r²SCAN+rVV10 energies over the monoclinic's within 2.1 meV per cation of VASP's, and within 3.5%."], "thickness_at_the_crystal's_density_nm": 2.01, "r²SCAN+rVV10_phase": "Of the 68 bonds that its middle has as cut, it has broken 0, and it has made 0 new. As vectors they lie 0.01 Å from the crystal's. The coordination there is 6.8. So it keeps its phase.", "energies": {"about": "The film's energy over that of its crystal, for the area of its two faces, so it's their mean.", "surface_energy_J_per_m2": {"r²SCAN+rVV10": 2.202, "r²SCAN": 1.964, "PBEsol": 1.814, "LDA": 2.034, "one-shot HSE06": 1.825, "HSE06": 1.821, "spread_as_percent_of_the_main_value": 18}, "the_compound's_usual_phase": "monoclinic (P2₁/c)", "the_film's_energy_over_that_phase's_crystal_meV_per_cation": {"r²SCAN+rVV10": 467.3, "r²SCAN": 416.8, "PBEsol": 385.1, "LDA": 431.7, "one-shot HSE06": 387.4, "HSE06": 386.5}}, "r²SCAN+rVV10_stress": {"about": "The film's stress beyond its crystal's, as the mean of its two faces. It's positive where a face would shrink, and x is along the cell's first axis.", "surface_stress_N_per_m": {"xx": 0.78, "yy": -0.32, "xy": 0.01}}, "levels_eV": {"the_top's_vacuum_over_the_bottom's": {"r²SCAN+rVV10": 0.0, "r²SCAN": 0.0, "PBEsol": 0.0, "LDA": 0.0, "HSE06": 0.0}, "about_the_edges": "Against the vacuum beside each face. The film's own edges are its last filled and first empty levels, wherever in the film they lie. The crystal's edges are those of the bulk, placed by the mean potential at the middle layers' cations, so they leave out surface states and confinement.", "the_film's_own_edges": {"r²SCAN+rVV10": {"top": {"ionisation_energy": 7.56, "electron_affinity": 3.37}, "bottom": {"ionisation_energy": 7.56, "electron_affinity": 3.37}, "gap": 4.19}, "one-shot HSE06": {"top": {"ionisation_energy": 8.3, "electron_affinity": 2.92}, "bottom": {"ionisation_energy": 8.3, "electron_affinity": 2.92}, "gap": 5.38}, "HSE06": {"top": {"ionisation_energy": 8.27, "electron_affinity": 3.02}, "bottom": {"ionisation_energy": 8.27, "electron_affinity": 3.02}, "gap": 5.26}}, "the_crystal's_edges": {"r²SCAN+rVV10": {"top": {"ionisation_energy": 7.93, "electron_affinity": 3.37}, "bottom": {"ionisation_energy": 7.93, "electron_affinity": 3.37}, "gap": 4.55}, "one-shot HSE06": {"top": {"ionisation_energy": 8.67, "electron_affinity": 2.91}, "bottom": {"ionisation_energy": 8.67, "electron_affinity": 2.91}, "gap": 5.76}, "HSE06": {"top": {"ionisation_energy": 8.67, "electron_affinity": 3.01}, "bottom": {"ionisation_energy": 8.67, "electron_affinity": 3.01}, "gap": 5.66}}}, "r²SCAN+rVV10_structure": {"about": "Coordinations are Hoppe's effective ones, with their weighted bond lengths. An anion's charge is Bader's, with its hydrogens'. A face's anions are those down to 1.2 Å under its outer layer of cations.", "space_group_within_0.05_A": "P2_1/c", "its_cut_leaves_two_like_faces": true, "the_crystal": {"coordination": 6.8, "bond_A": 2.125, "bader_charge_e": 2.65, "anions": ["4 O on 3 cations at 2.08 Å, -1.30 e", "4 O on 4 cations at 2.19 Å, -1.35 e"]}, "layers_of_cations_from_the_top": {"coordination": [5.3, 6.7, 6.8, 6.8, 6.8, 6.8, 6.7, 5.3], "bond_A": [2.074, 2.121, 2.126, 2.125, 2.125, 2.126, 2.121, 2.074], "bader_charge_e": [2.57, 2.64, 2.65, 2.65, 2.65, 2.65, 2.64, 2.57]}, "spacings_between_them_A": [2.19, 2.786, 2.236, 2.783, 2.236, 2.786, 2.19], "their_changes_from_the_crystal's_percent": [-2.2, 0.2, -0.1, 0.1, -0.1, 0.2, -2.2], "each_face's_anions_and_any_foreign_ones_inside": {"top": ["2 O on 2 cations at 1.97 Å, -1.21 e", "2 O on 4 cations at 2.23 Å, -1.38 e"], "bottom": ["2 O on 2 cations at 1.97 Å, -1.21 e", "2 O on 4 cations at 2.23 Å, -1.38 e"]}, "cell_A": [[5.183, 0.0, 0.0], [0.0, 5.249, 0.0], [0.0, 0.0, 33.2]], "fractional_positions": {"O": "0.8280 0.8964 0.7898; 0.6794 0.3964 0.7898; 0.2671 0.8425 0.7365; 0.2402 0.3424 0.7365; 0.7475 0.8138 0.7159; 0.7599 0.3138 0.7159; 0.1619 0.7345 0.6625; 0.3454 0.2345 0.6625; 0.6594 0.5835 0.6398; 0.8480 0.0835 0.6398; 0.2443 0.4975 0.5837; 0.2633 0.9975 0.5837; 0.7455 0.9766 0.5674; 0.7622 0.4766 0.5674; 0.1610 0.8905 0.5112; 0.3465 0.3905 0.5112; 0.6611 0.7413 0.4887; 0.8466 0.2413 0.4887; 0.2455 0.6552 0.4326; 0.2622 0.1552 0.4326; 0.7443 0.1344 0.4163; 0.7634 0.6343 0.4163; 0.1592 0.0478 0.3602; 0.3483 0.5479 0.3602; 0.6620 0.8972 0.3375; 0.8457 0.3972 0.3375; 0.2477 0.8177 0.2841; 0.2601 0.3176 0.2841; 0.7674 0.7893 0.2635; 0.7404 0.2893 0.2635; 0.1796 0.2350 0.2102; 0.3282 0.7349 0.2102", "Hf": "0.9343 0.5906 0.7591; 0.5732 0.0905 0.7591; 0.4543 0.5721 0.6932; 0.0531 0.0721 0.6932; 0.5475 0.2443 0.6093; 0.9599 0.7443 0.6093; 0.4614 0.7301 0.5419; 0.0462 0.2301 0.5419; 0.5462 0.4017 0.4581; 0.9614 0.9017 0.4581; 0.0476 0.3874 0.3907; 0.4600 0.8874 0.3907; 0.9545 0.0594 0.3068; 0.5532 0.5595 0.3068; 0.0733 0.5409 0.2409; 0.4345 0.0408 0.2409"}}, "run_times": ["a crystal's r²SCAN+rVV10 relaxation in VASP, with steps from PET-MAD (12 atoms): 473 s on 16 vCPUs (AMD EPYC).", "a search of the faces with the learned potential PET-MAD, 3 runs (48 atoms): 87 to 355 s each on 16 vCPUs (AMD EPYC, Intel Xeon).", "a film's r²SCAN+rVV10 relaxation in VASP, with steps from PET-MAD, 3 runs (48 atoms): 538 to 930 s each on 16 vCPUs (AMD EPYC).", "relaxations with the learned potential PET-MAD, 2 runs (48 atoms): 23 to 29 s each on 8 vCPUs (Intel Xeon).", "a film's single points in VASP, in r²SCAN+rVV10, r²SCAN, PBEsol and the LDA, with Bader's charges by critic2 (48 atoms): 1,079 s on 16 vCPUs (AMD EPYC).", "a film's one-shot HSE06 single point in VASP, after one in r²SCAN+rVV10 (48 atoms): 593 s on 16 vCPUs (AMD EPYC).", "a film's HSE06 single point in VASP, after one in r²SCAN+rVV10 (48 atoms): 2,813 s on 32 vCPUs (AMD EPYC).", "a crystal's single points in VASP, in r²SCAN+rVV10, r²SCAN, PBEsol and the LDA, with Bader's charges by critic2 (12 atoms): 158 s on 8 vCPUs (AMD EPYC).", "a crystal's one-shot HSE06 single point in VASP, after one in r²SCAN+rVV10, 2 runs (12 atoms): 101 to 135 s each on 8 vCPUs (AMD EPYC).", "a crystal's HSE06 single point in VASP, after one in r²SCAN+rVV10 (12 atoms): 631 s on 16 vCPUs (AMD EPYC).", "a crystal's single points in VASP, in r²SCAN+rVV10, r²SCAN, PBEsol and the LDA, with Bader's charges by critic2 (12 atoms): 176 s on 16 vCPUs (AMD EPYC).", "a crystal's HSE06 single point in VASP, after one in r²SCAN+rVV10 (12 atoms): 583 s on 32 vCPUs (AMD EPYC)."]}